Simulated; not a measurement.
{"formula": "Sc2Zr5O13", "space_group": "R3", "property": "electric field gradients and quadrupole couplings", "method": {"name": "r²SCAN", "program": "dft", "known_error": "In our tests on 74 crystals, 83 quadrupole couplings of various elements lay typically 10% from the measured ones, and within 25% four times in five, though small ones can be far off."}, "notes": ["The gradients are for atoms at rest. Vzz is the tensor's principal value of largest size. A coupling is the size of eQVzz/h, for the isotope's tabulated quadrupole moment Q (Stone, IAEA, INDC(NDS)-0833, 2021). A site's number counts its element's sites in the structure's order.", "The remaining notes are on the crystal's structure and ground state.", "The gap in r²SCAN is typically 20 to 30% too narrow, by our tests."], "caution": "Some of these results are doubtful; see the notes after them.", "values": {"sites": {"Sc1": {"Vzz_1e21_V_per_m2": 4.22, "asymmetry": 0.0, "Vzz_axis": "along c (towards a neighbouring O)", "isotope": "45Sc", "quadrupole_coupling_size_MHz": 22.5, "highest_NQR_line_MHz": 4.81}, "Sc2": {"Vzz_1e21_V_per_m2": -2.31, "asymmetry": 0.2, "Vzz_axis": "towards a neighbouring O", "isotope": "45Sc", "quadrupole_coupling_size_MHz": 12.3, "highest_NQR_line_MHz": 2.63}, "Zr1": {"Vzz_1e21_V_per_m2": 14.3, "asymmetry": 0.0, "isotope": "91Zr", "quadrupole_coupling_size_MHz": 60.7, "highest_NQR_line_MHz": 18.2}, "Zr2": {"Vzz_1e21_V_per_m2": 12.2, "asymmetry": 0.35, "isotope": "91Zr", "quadrupole_coupling_size_MHz": 51.8, "highest_NQR_line_MHz": 15.2}, "Zr3": {"Vzz_1e21_V_per_m2": -4.22, "asymmetry": 0.02, "isotope": "91Zr", "quadrupole_coupling_size_MHz": 18.0, "highest_NQR_line_MHz": 5.39}, "Zr4": {"Vzz_1e21_V_per_m2": 12.0, "asymmetry": 0.39, "isotope": "91Zr", "quadrupole_coupling_size_MHz": 51.0, "highest_NQR_line_MHz": 14.9}, "O1": {"Vzz_1e21_V_per_m2": 1.63, "asymmetry": 0.0, "isotope": "17O", "quadrupole_coupling_size_MHz": 1.01, "highest_NQR_line_MHz": 0.302}, "O2": {"Vzz_1e21_V_per_m2": 1.21, "asymmetry": 0.0, "isotope": "17O", "quadrupole_coupling_size_MHz": 0.748, "highest_NQR_line_MHz": 0.224}, "O3": {"Vzz_1e21_V_per_m2": -1.75, "asymmetry": 0.93, "isotope": "17O", "quadrupole_coupling_size_MHz": 1.08, "highest_NQR_line_MHz": 0.29}, "O4": {"Vzz_1e21_V_per_m2": 1.76, "asymmetry": 0.28, "isotope": "17O", "quadrupole_coupling_size_MHz": 1.09, "highest_NQR_line_MHz": 0.322}, "O5": {"Vzz_1e21_V_per_m2": 1.35, "asymmetry": 0.8, "isotope": "17O", "quadrupole_coupling_size_MHz": 0.836, "highest_NQR_line_MHz": 0.229}, "O6": {"Vzz_1e21_V_per_m2": -1.61, "asymmetry": 0.14, "isotope": "17O", "quadrupole_coupling_size_MHz": 0.997, "highest_NQR_line_MHz": 0.298}, "O7": {"Vzz_1e21_V_per_m2": -1.53, "asymmetry": 0.82, "isotope": "17O", "quadrupole_coupling_size_MHz": 0.944, "highest_NQR_line_MHz": 0.257}, "O8": {"Vzz_1e21_V_per_m2": 1.46, "asymmetry": 0.46, "isotope": "17O", "quadrupole_coupling_size_MHz": 0.901, "highest_NQR_line_MHz": 0.26}, "O9": {"Vzz_1e21_V_per_m2": 1.55, "asymmetry": 0.74, "isotope": "17O", "quadrupole_coupling_size_MHz": 0.96, "highest_NQR_line_MHz": 0.265}, "O10": {"Vzz_1e21_V_per_m2": -1.32, "asymmetry": 0.57, "isotope": "17O", "quadrupole_coupling_size_MHz": 0.817, "highest_NQR_line_MHz": 0.232}}}, "structure": {"cell": {"a": 9.57, "c": 17.37}, "sites": [["Sc", "3a", 0, 0, 0], ["Sc", "9b", 0.0394, 0.2648, 0.6652], ["Zr", "3a", 0, 0, 0.4978], ["Zr", "9b", 0.0356, 0.2266, 0.1703], ["Zr", "9b", 0.1041, 0.705, 0.9905], ["Zr", "9b", 0.1473, 0.7061, 0.4848], ["O", "3a", 0, 0, 0.1358], ["O", "3a", 0, 0, 0.8488], ["O", "9b", 0.0168, 0.8189, 0.4358], ["O", "9b", 0.0245, 0.1953, 0.2945], ["O", "9b", 0.0386, 0.2509, 0.791], ["O", "9b", 0.0728, 0.2387, 0.045], ["O", "9b", 0.1173, 0.7013, 0.8643], ["O", "9b", 0.1468, 0.4659, 0.2189], ["O", "9b", 0.1572, 0.6925, 0.3604], ["O", "9b", 0.1671, 0.7324, 0.6123]], "relaxed_in": "r²SCAN", "starting_structure": "a calculated one from the Materials Project"}, "ground_state": {"method": "r²SCAN", "program": "dft", "energy_above_hull_meV_per_atom": 38, "magnetic_order": "none"}, "notes_on_the_results": {"notes": ["Where the asymmetry is near 1, Vzz's sign and axis say little."]}, "run_times": {"this_property": ["r²SCAN single point with electric field gradients (40 atoms, 80 k-points): 20 s on 16 vCPUs (AMD EPYC)."]}}